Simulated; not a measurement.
{"formula": "NpP2S6", "space_group": "P4_2/m", "property": "magnetic ground state among collinear orders", "method": {"name": "r²SCAN+rVV10", "program": "dft", "known_error": "On compounds of Ce, Yb and the actinides in our tests, it told rightly whether a magnet has a net moment or is an antiferromagnet in 29 of 41, and gave moments to 30 of 43 that have no magnetic order."}, "notes": ["The moments are spins alone, and a site's is that within a sphere whose radius is about 0.4 of its atom's shortest bond.", "The values with spin–orbit coupling rest on a further run, with no atom moved and the spins started along c. All the others leave it out. A small change in an actinide's spin doesn't show that the coupling matters little.", "A partly filled 5f shell has several states in r²SCAN, and a calculation can end in one that is up to 0.1 eV per atom above the lowest, with another gap and another ranking of the magnetic orders.", "The moments on neptunium are the spins alone, without the orbital moment, which opposes the spin and is usually as large or larger. The real moments on neptunium, and their order, may be quite different, or they may vanish.", "r²SCAN puts the filled 5f levels of neptunium too high and the empty ones too low, so the real gap may be much wider than r²SCAN's."], "caution": "Some of these results are doubtful; see the notes after them.", "structure": {"cell": {"a": 6.828, "c": 9.735}, "sites": [["Np", "2e", 0, 0, 0.25], ["P", "4j", 0.0606, 0.3472, 0], ["S", "4j", 0.1812, 0.8282, 0], ["S", "8k", 0.2188, 0.3184, 0.1731]], "relaxed_in": "r²SCAN+rVV10", "starting_structure": "a guess, made by putting other elements into another crystal's structure, and relaxing or resizing it with learned potentials"}, "values": {"magnetic_order": "antiferromagnetic", "kind_of_order_is_decided_in_this_method": true, "net_moment_μB_per_formula_unit": 0.0, "site_moments_μB": {"Np": [2.96, -2.96]}, "with_spin_orbit": {"sizes_of_spin_moments_μB": {"Np": 2.78}}, "without_it_on_the_same_k_points": {"sizes_of_spin_moments_μB": {"Np": 2.96}}, "list_of_orders_from_another_structure_or_filling": [{"order": "spins opposed in half of the Np–Np pairs at 4.88 Å and all at 6.81 Å", "energy_meV_per_magnetic_atom": -230}, {"order": "the ground state's order (spins opposed in none of the Np–Np pairs at 4.88 Å and half at 6.81 Å)", "energy_meV_per_magnetic_atom": -230}, {"order": "spins opposed in half of the Np–Np pairs at 4.88 Å and none at 6.81 Å", "energy_meV_per_magnetic_atom": -228}, {"order": "spins opposed in half of the Np–Np pairs at 4.88 Å and half at 6.81 Å", "energy_meV_per_magnetic_atom": -228}, {"order": "spins opposed in all of the Np–Np pairs at 4.88 Å and half at 6.81 Å", "energy_meV_per_magnetic_atom": -226}, {"order": "parallel spins", "energy_meV_per_magnetic_atom": 0}]}, "ground_state": {"method": "r²SCAN+rVV10", "program": "dft", "energy_above_hull_meV_per_atom": 10}, "notes_on_the_results": {"notes": ["By their coarse meshes of k-points, the list's energies can be several meV off.", "Spins are parallel out to 4.87 Å, and opposed in half of the Np–Np pairs at 6.83 Å and in half at 8.39 Å. The spins form alternating (100) layers, 6.8 Å apart.", "This is the lowest state found from 11 collinear starts. The list's distances and energies, per Np, are from rougher runs with fewer k-points, on the structure to which parallel spins first relaxed. With the two compared states relaxed and with the full k-points, this state lies 1.7 meV per Np below parallel spins. The order that is lowest in the list has no final run to set against this one, so the pattern of the opposed spins is in doubt. The list leaves out further states, from +11.7 up. In the list, the state at 0 is a metal.", "Parallel spins gain 250 meV per Np on leaving the crystal's symmetry, under which the electrons share a degenerate level's orbitals equally. That comes from filling some of those orbitals rather than others, together with the distortion, and mostly from the filling if the atoms hardly move. The comparison of the orders allows for it.", "Spin–orbit coupling, which the search of orders leaves out, splits an f shell's levels by itself, so the real crystal may gain nothing by distorting.", "In its magnetic order, a distortion strains the crystal by up to 2.3% and shifts atoms by up to 0.07 Å, which is averaged out in the structure that is given. Before that averaging, Np has 8 S at 2.73 to 3.00 Å.", "The list is from before parallel spins gained 250 meV per Np, so its differences hold much of that gain, and aren't couplings of the spins."]}}